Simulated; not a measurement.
{"formula": "KAg2SbS4", "space_group": "I-42m", "property": "relaxed structure and ground state", "method": {"name": "r²SCAN", "program": "ABINIT 10.8.3", "in_general": "The crystal is relaxed with density functional theory in ABINIT, a plane-wave PAW code, using r²SCAN, a meta-GGA functional, with spin. DFT starts from a learned potential's guess (PET-MAD or PET-OMat) where that lies near the starting structure, and from the starting structure too where the guess goes far. A few collinear magnetic orders are tried wherever a moment survives, and the relaxation keeps the starting symmetry unless such an order lowers it. All this is at 0 K, for perfectly ordered crystals, without zero-point energy, spin–orbit coupling, a Hubbard U or long-range dispersion forces. ABINIT's PAW files are the JTH set, which was made with PBE."}, "structure": {"cell": {"a": 6.854, "c": 8.649}, "sites": [["K", "2a", 0, 0, 0], ["Ag", "4d", 0, 0.5, 0.25], ["Sb", "2b", 0, 0, 0.5], ["S", "8i", 0.1989, 0.1989, 0.3441]], "relaxed_in": "r²SCAN", "starting_structure": "a measured one from the Crystallography Open Database", "before_relaxation": {"space_group": "I-42m", "cell": {"a": 6.886, "c": 8.438}, "sites": [["K", "2a", 0, 0, 0], ["Ag", "4d", 0, 0.5, 0.25], ["Sb", "2b", 0, 0, 0.5], ["S", "8i", 0.199, 0.199, 0.342]]}}, "values": {"volume_Å3_per_atom": 25.4, "density_g_per_cm3": 4.13, "formation_energy_eV_per_atom": -0.494, "band_gap_eV": 0.72, "least_direct_gap_eV": 1.54, "magnetic_order": "none"}, "measured": ["Measured at an unlisted temperature: a = 6.886 Å and c = 8.438 Å (Schimek et al., Journal of Solid State Chemistry, 1996; COD 1509659). The relaxed volume is 1.6% larger. In the measured cell, the relaxed fractional coordinates put every atom within 0.02 Å of its measured place."], "notes_on_the_results": {"notes": ["Relaxed KAg₂SbS₄: space group I-42m, 8 atoms in the primitive cell, 25.40 Å³ per atom, 4.13 g/cm³", "Neighbours: K has 8 S (4 at 3.21 and 4 at 3.55 Å) [KS₈ triangular dodecahedron]. Ag has 4 S at 2.60 Å [AgS₄, with angles of 96 and 144°]. Sb has 4 S at 2.35 Å [SbS₄ tetrahedron]. S has 1 Sb at 2.35 Å, 2 Ag at 2.60 Å and 2 K at 3.21 and 3.55 Å.", "Formation energy: −0.494 eV per atom, from bcc K (space group Im-3m), fcc Ag (space group Fm-3m), rhombohedral Sb (space group R-3m) and orthorhombic S₈ (space group Fddd).", "Magnetism: no moments survive from a start with parallel spins.", "Band gap (r²SCAN): 0.72 eV, indirect, from the zone-boundary point k = (0, 0, 1) to Γ. The least direct gap is 1.54 eV, at the zone-boundary point k = (0, 0, 1). Here k is in the reciprocal axes of the conventional cell."]}, "run_times": {"this_calculation": ["ABINIT, r²SCAN single point, 3 runs (8 atoms): from 1.8 min (3×3×3 k-mesh, spin-polarised, light settings) to 2.1 min (128 k-points) on 16 vCPUs (AMD EPYC), summing to 6.0 min.", "The learned potential PET-OMat, finite-difference Hessian to precondition DFT's relaxation, 2 runs (8 atoms): 9 to 11 s each on 4 vCPUs (AMD EPYC).", "ABINIT, r²SCAN relaxation, 2 runs (8 atoms, 3 steps): 4.1 min (3×3×3 k-mesh) and 5.1 min (75 k-points) on 16 vCPUs (AMD EPYC).", "ABINIT, r²SCAN single point with band energies (8 atoms, 5×5×5 k-mesh, bands at 73 k-points): 3.2 min on 16 vCPUs (AMD EPYC).", "Together these used 4.9 vCPU-hours."]}}